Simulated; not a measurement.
{"guest": "W", "face": "NiAl(100)", "about": "W in place of Al, from the face inwards. That bears on whether it gathers at the face of a growing film of NiAl, or is buried in it. The face was cut from the crystal with a = 2.88 Å, with Al outermost.", "method": "Plane-wave PAW DFT in VASP 6.6.1, with its usual datasets at 450 eV. rev-vdW-DF2 made the structures, from the proposals of the learned potential PET-MAD. RPBE, BEEF-vdW and r²SCAN+rVV10 are single points on those, with all lengths scaled to each one's own lattice. The face is an ideal one, in a small cell with no other defect, and energies are electronic unless they say otherwise. The slab is Al40Ni32, 11.5 Å thick with its lowest 24 atoms held, in a cell of 0.66 nm² by 25 Å. Its k-mesh is 3×3 for structures and 4×4 shifted for energies, which are extrapolated from a Gaussian smearing of 0.2 eV, and have a dipole correction. The slab's runs have no spin, and each state was tested for a magnet from one start in rev-vdW-DF2. Against rev-vdW-DF2's, lengths are +1.3% in RPBE, +0.7% in BEEF-vdW, -0.7% in r²SCAN+rVV10. The guest is counted from solid W, and the atom that it replaces from solid Al, which needn't be in equilibrium with this compound.", "search": "One Al atom was replaced in each of 3 of its planes. At each site, PET-MAD relaxed 32 starts up to 1.5 Å off the site, and DFT the lowest one or two that stayed within 2.4 Å of it and left the other atoms on theirs. Any structure in which whole planes of the film had slid was set aside, even if lower, since these values are for the unfaulted film. The guest may be lower between the atoms, on top of the face, or where a neighbour has filled the site, none of which is sought here, and nor is any barrier.", "known_errors": ["Our check against measurements, mostly quoted ones, had only lone atoms in pure metals, with no halogen and only two on a lattice site. It added the interstitials' zero-point energies. For the deepest H's energy against the enthalpy of solution in the bulk, in 14 cases (H), rev-vdW-DF2 was off by a mean 0.11 eV (24% of their mean size), and by 21% in the changes between them, which met our mark. The first figure is 42% in RPBE, 52% in BEEF-vdW and 23% in r²SCAN+rVV10. For the face's state against the deepest, beside the enthalpy of segregation, in 15 cases (C, S, Si and H), rev-vdW-DF2 was off by a mean 0.29 eV (23% of their mean size), and by 56% in the changes between them, which missed our mark. The first figure is 25% in RPBE, 25% in BEEF-vdW and 30% in r²SCAN+rVV10. Those on a lattice site were off by 0.70 eV (50%) and 0.75 eV (79%), against measurements that we had marked beforehand as weak.", "In random samples, the differences between a case's states and tops moved by a mean 0.01 eV (1% of their mean size) and at most 0.10 eV, in 174 cases, with two more k-points each way in rev-vdW-DF2. Lone atoms' formation energies then moved by a mean 0.01 eV (1% of their mean size) and at most 0.14 eV, in 171 cases. The Bader charges' grid wasn't tested.", "Our DFT code, a second code with its own datasets, differed on the energies between states and tops by a mean 0.02 eV (1% of their mean size) and at most 0.14 eV, in 122 cases, and in r²SCAN+rVV10 by a mean 0.02 eV (1% of their mean size) and at most 0.15 eV, in 122 cases. It didn't repeat the formation energies.", "On lattice sites, a larger slab moved those differences in rev-vdW-DF2 by a mean 0.11 eV (13% of their mean size) and at most 0.53 eV, in 18 cases, and the formation energies by a mean 0.09 eV (5% of their mean size) and at most 0.59 eV, in 20 cases.", "Between the atoms, a larger slab moved those differences in rev-vdW-DF2 by a mean 0.08 eV (4% of their mean size) and at most 0.37 eV, in 9 cases, and the formation energies by a mean 0.05 eV (4% of their mean size) and at most 0.20 eV, in 9 cases.", "With three times the starts, on the same potential, 1 of 119 states and 1 of 15 tops were new or over 0.05 eV lower."], "sites": [{"site_under_the_outermost_atoms_Å": 0.0, "the_guest_lies": "in the site", "formation_energy_eV": {"rev-vdW-DF2": 2.71, "RPBE": 2.57, "BEEF-vdW": 2.65, "r²SCAN+rVV10": 2.88, "range": "0.31 eV, 11% of their mean size", "signs": "agree"}, "energy_over_that_at_5.7_Å_eV": {"rev-vdW-DF2": 0.22, "RPBE": 0.17, "BEEF-vdW": 0.1, "r²SCAN+rVV10": 0.2, "range": "0.12 eV, 70% of their mean size", "signs": "agree"}, "in_rev-vdW-DF2": {"move_off_the_site_Å": 0.18, "height_over_the_clean_face's_outermost_atoms_Å": 0.18, "nearest_neighbours_Å": {"Ni": [2.58, 2.58, 2.58, 2.59], "Al": [2.74, 2.74, 2.74, 2.74, 3.04]}, "bader_charge_e": -0.43, "largest_move_of_a_film_atom_Å": 0.18, "it_and_its_neighbours_Å": "W 0.00 0.00 0.18; Ni 0.00 2.00 -1.46; Ni 2.01 0.00 -1.45; Ni -2.01 0.00 -1.45; Ni 0.00 -2.01 -1.45; Al -1.94 1.94 0.11; Al 1.94 1.94 0.11; Al -1.94 -1.94 0.12; Al 1.94 -1.94 0.11; Al 0.00 0.00 -2.86"}}, {"site_under_the_outermost_atoms_Å": 2.9, "the_guest_lies": "in the site", "formation_energy_eV": {"rev-vdW-DF2": 2.32, "RPBE": 2.27, "BEEF-vdW": 2.38, "r²SCAN+rVV10": 2.55, "range": "0.28 eV, 12% of their mean size", "signs": "agree"}, "energy_over_that_at_5.7_Å_eV": {"rev-vdW-DF2": -0.17, "RPBE": -0.14, "BEEF-vdW": -0.17, "r²SCAN+rVV10": -0.13, "range": "0.04 eV, 26% of their mean size", "signs": "agree"}, "in_rev-vdW-DF2": {"move_off_the_site_Å": 0.05, "height_over_the_clean_face's_outermost_atoms_Å": -2.81, "nearest_neighbours_Å": {"Ni": [2.52, 2.52, 2.52, 2.52, 2.53, 2.53, 2.53, 2.53], "Al": [2.88, 2.89, 2.9, 2.9, 2.9, 2.91]}, "bader_charge_e": 0.28, "largest_move_of_a_film_atom_Å": 0.1, "it_and_its_neighbours_Å": "W 0.00 0.00 -2.81; Ni -2.04 0.00 -4.27; Ni 0.00 -2.04 -4.28; Ni 0.00 2.05 -4.27; Ni 2.04 0.00 -4.28; Ni 0.00 -2.04 -1.32; Ni 0.00 2.05 -1.33; Ni -2.05 -0.01 -1.33; Ni 2.04 0.01 -1.32; Al 2.04 -2.04 -2.82; Al -2.04 2.04 -2.82; Al 2.05 2.05 -2.82; Al -2.05 -2.05 -2.82; Al 0.00 0.00 0.09; Al 0.00 0.00 -5.71"}}, {"site_under_the_outermost_atoms_Å": 5.7, "the_guest_lies": "in the site", "formation_energy_eV": {"rev-vdW-DF2": 2.49, "RPBE": 2.41, "BEEF-vdW": 2.55, "r²SCAN+rVV10": 2.68, "range": "0.27 eV, 11% of their mean size", "signs": "agree"}, "in_rev-vdW-DF2": {"move_off_the_site_Å": 0.02, "height_over_the_clean_face's_outermost_atoms_Å": -5.7, "nearest_neighbours_Å": {"Ni": [2.5, 2.5, 2.5, 2.5, 2.5, 2.5, 2.5, 2.5], "Al": [2.89, 2.89, 2.89, 2.89, 2.89, 2.9]}, "bader_charge_e": 0.33, "largest_move_of_a_film_atom_Å": 0.06, "it_and_its_neighbours_Å": "W 0.00 0.00 -5.70; Ni 0.00 -2.05 -7.13; Ni -2.05 0.00 -7.13; Ni 0.00 2.05 -7.13; Ni 2.05 0.00 -7.13; Ni 2.05 0.00 -4.27; Ni -2.05 0.00 -4.27; Ni 0.00 2.05 -4.27; Ni 0.00 -2.05 -4.27; Al -2.04 -2.04 -5.70; Al 2.04 2.04 -5.70; Al -2.04 2.04 -5.70; Al 2.04 -2.04 -5.70; Al 0.00 0.00 -2.81; Al 0.00 0.00 -8.60"}}], "doubts": ["Some of these results are doubtful; see the notes after them."], "notes_on_the_results": {"doubts": ["The clean slab may be a magnet, as its test with spin gave no usable energy."]}, "run_times": ["rev-vdW-DF2 single points on a crystal at several volumes in VASP, 3 runs (1 to 2 atoms): 364 to 403 s each on 16 vCPUs (AMD EPYC).", "RPBE single points on a crystal at several volumes in VASP, 3 runs (1 to 2 atoms): 19 to 28 s each on 16 vCPUs (AMD EPYC).", "BEEF-vdW single points on a crystal at several volumes in VASP, 3 runs (1 to 2 atoms): 228 to 385 s each on 16 vCPUs (AMD EPYC, Intel Xeon).", "r²SCAN+rVV10 single points on a crystal at several volumes in VASP, 3 runs (1 to 2 atoms): 86 to 100 s each on 16 vCPUs (AMD EPYC).", "a search with the learned potential PET-MAD, 4 runs (72 atoms): 47 to 52 s each on 16 vCPUs (Intel Xeon).", "rev-vdW-DF2 relaxation of a slab in VASP, with the learned potential PET-MAD choosing the steps, 5 runs (72 atoms): 341 to 830 s each on 16 vCPUs (AMD EPYC, Intel Xeon).", "rev-vdW-DF2 single point on a slab in VASP, with Bader's charges by critic2, 4 runs (72 atoms): 384 to 515 s each on 16 vCPUs (AMD EPYC, Intel Xeon).", "RPBE, BEEF-vdW and r²SCAN+rVV10 single points on a slab in VASP, 4 runs (72 atoms): 2,121 to 3,472 s each on 16 vCPUs (AMD EPYC, Intel Xeon).", "rev-vdW-DF2 test for spin in VASP, 4 runs (72 atoms): 5,121 to 10,111 s each on 16 vCPUs (AMD EPYC, Intel Xeon)."]}